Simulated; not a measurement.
{"film": "RuAl", "face": "RuAl(100)", "precursor": "RuO4", "co_reactants": ["AlCl3", "H2"], "about": "A calculated cycle of thermal atomic layer deposition (ALD), in growth on one face of the film itself, so it says nothing of nucleation on another material. Its values are calculated, and use a measurement only where they say so. The precursor and the process may never have been tried, and volatility wasn't calculated. * marks an adsorbed species, (g) a gas and (s) a solid. Formulas show which atoms are joined, and no multiple bonds.", "caveat": "In rev-vdW-DF2's tests of this slab with Cl, CO and an adatom, a finer k-mesh than the energies' moved an energy of adsorption by up to 0.02 eV (0.9%), a wider cell (where the site was the same) by 0.02 eV (0.9%), and more held layers by 0.02 eV (1.2%), where the percentages are of those energies' mean size.", "series": ["Thermal ALD on RuAl(100) with AlCl3 and then H2, in which the metal's precursor changes", "Thermal ALD on RuAl(100) from RuO4, in which the co-reactant changes", "Thermal ALD from RuO4 and AlCl3 and then H2, in which the film or its face changes"], "conditions": "RuO4 at 10 Pa for 2 s, then AlCl3 at 100 Pa for 10 s, then H2 at 100 Pa for 10 s, each followed by 5 s in vacuum. Single AlCl3 units are in equilibrium with larger molecules, which are taken to land as such units with no barrier.", "method": {"slab": "The slab was cut from the crystal at rev-vdW-DF2's lattice (a = 2.993 Å), and is 8.8 Å thick, with its lowest 57% of atoms held and Al outermost. In rev-vdW-DF2 it had the lowest surface energy of 8 endings of 5 low-index faces that aren't polar, each in its smallest cell, at chemical potentials midway between those of the film's equilibria with its two neighbouring solids.", "dft": "Plane-wave PAW DFT in our DFT code. Each adsorbed fragment and each step was calculated alone on a slab about 11 to 14 Å wide. Learned potentials proposed poses and paths, and rev-vdW-DF2 gave the structures and the adsorbates' harmonic vibrations. r²SCAN+rVV10, optB88-vdW and RPBE are single points on those. optB88-vdW is close kin to rev-vdW-DF2, so their agreement shows little. RPBE has no dispersion, and can leave a molecule unbound on those structures, which acts as a false barrier to its landing, so its kinetics means little for bulky precursors.", "network": "The steps were listed by rule: the loss of each ligand, the scissions of small fragments, chosen transfers of H and of ligands, and the ways to volatile products. A step outside that list may be faster. A metal complex or silane that any of our cycles doses is taken only in the pose in which it lands, even where a step makes it on the face. Some have a form that is lower by 0.2 to about 2 eV, so such a step can be far too slow. The co-reactant by itself runs on all this cycle's steps, which depend on the precursor's ligands, so its own deposit, and whether growth counts as self-limited, can differ greatly between cycles on one face.", "rates": "Harmonic transition-state theory, on the adsorbates' own modes less a saddle's lowest, with those under 50 cm⁻¹ raised to that, and ideal gases with their full entropy. There's no tunnelling, and equivalent paths count once. Diffusion and a molecule's landing in its adsorbed state are assumed to have no barrier. An atom joins or leaves a solid, with no barrier, as a bare adatom. On a flat face a lone one usually lies well above the solid, so the last ligand may leave more easily at a real step or island. A metal atom can also do so with one of the face's O, as at a kink, and in a further run with one halogen. Either can give etching, which may or may not be real. Where DFT's layers of a compound film's own elements, or of Al or Zn, gather into islands, atoms also pass straight between those and the solids, which can speed etching as well as growth, though a step's values are a lone adatom's. Other atoms first have to leave theirs.", "simulation": "Our own mean-field rate equations, with 15 sites a nm² and nothing fitted to measurements, ran from the clean face for up to 100 cycles. Residues can go on building up for thousands, so even a growth that isn't marked as still changing may later fall, or stop. By-products never return, one with a metal, Si or B but no C or H leaves no faster than its vapour pressure in that functional allows (where it isn't also a reactant, and the calculated solids and 100 Pa of O2 can make it up; RPBE's is often many powers of ten above the others', and can give false etching), and the face keeps its structure. In a cycle, residues stay on top and block the face, and a solid that their chemical potentials favour is only noted. The precursor was also run by itself, on the steps that all its cycles on this face share, and once more with its metal's carbides, nitrides, oxides and phosphides free to grow and one atomic layer of the film within reach. Any carbon of its own can also become graphite, with no barrier, in a third such run, and in no other. In those three its own O, and its N except on a nitride, are crowded as its other fragments are. No other solid has a surface of its own, so the model can miss the growth of an oxide that ends a real window. The cycles ended sooner only where they repeated exactly, or were very slow to integrate. Any others are marked as still changing if their deposit varied by over 5% plus 0.005 atoms a nm² in the last 30, unless they swing. A swing's mean can depend on the time steps. The metal and each calculated compound of the film's two elements can grow, with no barrier to nucleation or to mixing, though a bare metal atom reaches a compound only through its pure solid, and one atomic layer of the earlier film can react in each cycle, or in the whole of a reactant's run by itself. Many windows rest on that depth. Bare foreign adatoms that are under 1e-20 a site name no solid, unless the face also holds islands of them, or bare carbon chains. A gas whose solids weren't calculated is assumed to have another halide's vapour pressure: RuCl3 takes RuI3's. In rev-vdW-DF2 at 300 °C, 37 pairs of one metal's like chlorides, bromides and iodides, of which at least one was under 100 Pa, differed by a mean 0.8 powers of ten (6% of the free energy of vaporisation), and Mo's and Rh's fluorides by up to 4.", "crowding": "A fragment's binding weakens as in DFT's layers of it, or of one with the same two or more atoms other than H, and steeply beyond the densest, which a small cell can make too sharp for a large ligand. Any other, and NH3, is raised by the layer's spreading pressure times its van der Waals footprint, and if it's volatile by at most its binding. Any attraction in DFT's layers is left out, unless single atoms gather into islands. A gas with a calculated vapour pressure counts as volatile above 1e-4 Pa, a sharp switch that can itself start or stop the growth. Only this cycle's own layers lend their curves, so another cycle on this face may crowd the same fragment differently. A molecule that may lie on top of the layer takes almost no room, so one that evaporates slowly can pile up past a layer. A metal complex's saddle is raised as its reactants are, and any other by the mean of its two sides. There are no hydrogen bonds between unlike species, so NH3 and H2O are hindered too much. In 5678 of our rev-vdW-DF2 calculations of a fragment or a saddle in a layer of another, made after this rule was chosen, the mean rise was 0.52 eV, and 0.80 eV by this rule, whose mean error was 0.50 eV (77% of the rises' mean size). 40% of those layers were of O, CO, Cl or F, and 75% on pure metals. A full layer can jam, since a step's products need their whole size in it, which can give a false lack of growth. Growth can be very sensitive to those sizes: making one residue 7% smaller cut one cycle's a hundredfold, and giving fragments that differ only in H their own sizes, in place of one, moved some onsets by over 200 K, in several functionals alike. The model also assumes that H crowds only H, that bare metal atoms crowd only each other, that a co-reactant's own O, N, halogen, Si, B, Al or Zn species crowd only each other (but for O beside a halide or oxide precursor), and that all the rest crowd each other. In DFT's layers those groups do crowd each other. The assumption stands in for a real layer's defects and for reactions on top of it, so the groups' amounts can add up to more than a real face holds. One further run has a single group."}, "checks_against_measurements": ["This model missed our pass mark against published processes (70% of each outcome right, and temperatures within 50 K, better than guessing their median and 75% in order). So did an earlier version, whose cases guided its changes. It ran at its own doses, on flat faces, and is fitted to no case, but wasn't built blind to any. Growth counted, self-limited or not, at any temperature that the paper tried, unless one foreign solid stayed favoured. The figures are rev-vdW-DF2's. Its new cases are too few for a pass. Of 6 processes that grew the metal, it grew it in 3, but all of those are just old cases with one more dose. In 6 that grew an oxide or a nitride, it grew no metal, but nothing else either. For 7 precursors, its temperatures of decomposition were a mean 219 K from the published ones (42% of the absolute temperature; +162 K with its sign), or 120 K (23%; +40 K) if their carbon can become graphite, against 85 K for guessing their median. Many of the published ones are only upper bounds, and one is disputed. On the old cases, which are no test of the changes, it grew the metal in 19 of the 24 that did (RPBE in 4, and rev-vdW-DF2 in 2 if every adsorbate crowds every other), and wrongly in 3 of the 11 that didn't. It was off by 78 K (16%; +58 K) in 18 lowest reported temperatures of growth, against 47 K for guessing, and by 267 K (50%; +255 K) in 8 of decomposition, or 126 K (24%; +37 K) with graphite, against 86 K. Temperatures outside 50 to 650 °C count as those ends, and without graphite 9 of the 15 precursors didn't decompose below 650 °C. Most of the processes that grew the metal burn the ligands of Ru, Rh or Ir, and none confirms the model's growth from a chloride, or of a silicide or an aluminide.", "Against the tabulated enthalpies of 26 whole reactions of 12 precursors (halides, carbonyls and RuO₄), for each molecule of precursor, the mean absolute error was 1.57 eV (47% of the mean size) in rev-vdW-DF2, 1.59 (47%) in r²SCAN+rVV10, 1.94 (57%) in optB88-vdW and 1.76 (52%) in RPBE. Every one was too far uphill in every method, so the methods' spread doesn't show this error. VASP repeated three of them in all but RPBE, and was a further 0.05 to 0.36 eV uphill (2% to 13% of the error). In rev-vdW-DF2, 93 differences between them of over 0.3 eV (5.1 on average) were 15% off, and 95% had the right sign. So rev-vdW-DF2 missed our pass mark (0.5 eV and 15%). For 3 that burn two precursors' ligands, the mean absolute error was 5.53 eV (8.9% of the mean size) in rev-vdW-DF2, 4.46 (7.1%) in r²SCAN+rVV10, 5.67 (9.1%) in optB88-vdW and 4.88 (7.8%) in RPBE. So rev-vdW-DF2 missed our pass mark (the same).", "Against 15 barriers of small molecules on Ru, Rh, Ir and NiAl, derived from measurements (three are those of functionals that match molecular beams, one of them RPBE), the mean absolute error was 0.41 eV (46% of the mean size) in rev-vdW-DF2, 0.50 (55%) in r²SCAN+rVV10, 0.35 (39%) in optB88-vdW and 0.16 (18%) in RPBE. On average rev-vdW-DF2 put the 7 from the gas 0.56 eV (77%) too low, the 5 splittings on the surface 0.29 eV (31%) too low and the 3 recombinations 0.28 eV (22%) too high. In rev-vdW-DF2, 29 differences between them of over 0.2 eV (0.87 on average) were 58% off, and 86% had the right sign. So rev-vdW-DF2 missed our pass mark (0.2 eV and 25%, with differences under 50% off and 85% right in sign). RPBE met it. Trends between faces are barely tested. No measured case had a halogen, a precursor or a large ligand, or was on Mo or a silicide.", "Against 9 binding energies of H, O and small molecules on Ru, Rh and Ir, derived from measurements, the mean absolute error was 0.33 eV (29% of the mean size) in rev-vdW-DF2, 0.49 (43%) in r²SCAN+rVV10, 0.33 (29%) in optB88-vdW and 0.29 (25%) in RPBE. In rev-vdW-DF2, all of them were too strong. RPBE's error is mostly that of NH₃ and two alkanes, which it binds too weakly or not at all. In rev-vdW-DF2, 7 differences between them of over 0.2 eV (0.61 on average) were 25% off, and 100% had the right sign. So rev-vdW-DF2 missed our pass mark (0.2 eV and 25%, with differences under 50% off and 85% right in sign). Trends between faces are barely tested. No measured case had a halogen, a precursor or a large ligand, or was on Mo or a compound."], "this_network": {"fragments": 31, "steps": {"with a saddle": 32, "with no saddle on their lowest proposed path": 3, "with an estimated top": 4, "dropped, since a fragment of theirs falls apart by itself": 1}, "layers": 7}, "how_steps_are_given": "Each functional's list is the reaction energy and the barrier (electronic, in eV), and log10 of the rate constant per second at 200, 300 and 400 °C. All are for the bare face, and count from reactants that lie apart, so crowding changes them. A rate is the constant times each reactant's coverage, and a landing's is for one site at its dose's pressure. The bonds and the prefactor are rev-vdW-DF2's, and the prefactor goes with the electronic barrier at 300 °C. The lists of fastest steps rank only scissions, chosen transfers and desorption, and not additions or most other reverse steps, which may be faster.", "cycle": {"simulation": "rev-vdW-DF2's at 550 °C", "outcome": "self-limited growth, off the film's composition", "its last cycle's balance for each Ru atom, to two figures, without traces but with side reactions, which an endless supply of gas can make huge": "1.5 RuO4(g) + 8.7 AlCl3(g) + 13 H2(g) → Ru(s) + 0.49 RuO3(g) + 8.7 AlCl(g) + 17 HCl(g) + 4.5 H2O(g)", "doubt": "For its gases to leave at 550 °C, the model's crowding has to weaken their binding: RuO3's by at least 3.3 eV. On a real face they may stay, or react in another way.", "route": "One closed route along that cycle's net flows, for one unit of Ru. Others run beside it, so its net reaction needn't be the balance. On balance this route takes up no AlCl3.", "net": {"reaction": "RuO4(g) + 4 H2(g) → Ru(s) + 4 H2O(g)", "electronic energy, and free energy at 200, 300 and 400 °C with each gas at 1 bar, in eV": {"rev-vdW-DF2": [-6.41, -5.45, -5.4, -5.34], "r²SCAN+rVV10": [-7.19, -6.22, -6.18, -6.12], "optB88-vdW": [-6.09, -5.13, -5.08, -5.02], "RPBE": [-5.98, -5.02, -4.97, -4.91]}, "agreement": "The functionals agree on the sign at 300 °C, where they differ by up to 1.21 eV, or 22% of its mean size.", "by_other_methods": {"about": "Enthalpy at 298 K, partly from measurement. The gases and the solid's free atoms are in each method, in Gaussians, with rev-vdW-DF2's vibrations. The atoms condense by their elements' measured enthalpies of sublimation (CRC Handbook, 2000), and a compound forms from its elements in rev-vdW-DF2. It has no spin–orbit coupling, whose lowering of a heavy atom would put deposition further downhill. No rate or simulation uses it. Against the tabulated enthalpies of 12 reductions of gaseous halides and oxides by H₂, the mean absolute error was 0.46 eV (20% of the mean size) in ωB97M-V, 0.55 (23%) in ωB97M(2) and 0.35 (15%) in CCSD(T). So ωB97M-V missed our pass mark (0.5 eV and 15%). On the 26 reactions by which the slabs' methods were checked, the mean absolute error was 0.72 eV (21% of the mean size) in ωB97M-V, 0.85 (25%) in ωB97M(2) and 0.32 (9.4%) in CCSD(T). On the 3 that burn ligands, the mean absolute error was 1.68 eV (2.7% of the mean size) in ωB97M-V, 1.68 (2.7%) in ωB97M(2) and 0.32 (2.1%) in CCSD(T) (on the 1 that gave a value). No scored case had Rh or Ir.", "enthalpy_at_25_°C_eV": {"CCSD(T)": -7.99, "ωB97M-V": -9.75, "ωB97M(2)": -7.31}}}, "doses": [{"dose": "RuO4", "sum": "RuO4(g) → Ru(s) + 4 O*", "steps": [{"step": "RuO4(g) → RuO4*", "rev-vdW-DF2": [-7.87, 0.0, 3.8, 3.8, 3.7], "r²SCAN+rVV10": [-8.28, 0.0, 3.8, 3.8, 3.7], "optB88-vdW": [-8.34, 0.0, 3.8, 3.8, 3.7], "RPBE": [-6.24, 0.0, 3.8, 3.8, 3.7]}, {"step": "RuO4* → RuO3* + O*", "rev-vdW-DF2": [-0.16, 0.74, 5.5, 6.9, 7.9], "r²SCAN+rVV10": [-0.05, 0.77, 5.3, 6.7, 7.7], "optB88-vdW": [-0.08, 0.76, 5.3, 6.7, 7.7], "RPBE": [-0.36, 0.73, 5.7, 7.0, 8.0], "bonds_at_the_saddle": "Ru–O 3.14 Å", "log10_prefactor": 13.4}, {"step": "RuO3* → RuO2* + O*", "rev-vdW-DF2": [-0.87, 0.32, 9.9, 10.4, 10.9], "r²SCAN+rVV10": [-1.06, 0.31, 9.9, 10.5, 10.9], "optB88-vdW": [-0.94, 0.31, 10.0, 10.6, 11.0], "RPBE": [-1.14, 0.32, 9.9, 10.5, 10.9], "bonds_at_the_saddle": "Ru–O 2.69 Å", "log10_prefactor": 13.3}, {"step": "RuO2* → RuO* + O*", "note": "Its top isn't a converged saddle, but is held where a learned potential's was.", "rev-vdW-DF2": [0.04, 0.55, 6.6, 7.6, 8.3], "r²SCAN+rVV10": [0.44, 0.9, 2.8, 4.4, 5.6], "optB88-vdW": [-0.05, 0.47, 7.4, 8.3, 8.9], "RPBE": [0.15, 0.71, 4.8, 6.2, 7.1], "log10_prefactor": 12.4}, {"step": "RuO* → Ru(s) + O*, as at a kink, with no saddle by assumption", "reaction_energy_eV": {"rev-vdW-DF2": -1.97, "r²SCAN+rVV10": -2.04, "optB88-vdW": -1.88, "RPBE": -1.68}}]}, {"dose": "H2", "sum": "4 H2(g) + 4 O* → 4 H2O(g)", "steps": [{"step": "H2(g) → H2*", "times": "4", "rev-vdW-DF2": [-0.05, 0.0, 5.8, 5.7, 5.7], "r²SCAN+rVV10": [-0.04, 0.0, 5.8, 5.7, 5.7], "optB88-vdW": [-0.06, 0.0, 5.8, 5.7, 5.7], "RPBE": [0.01, 0.01, 5.8, 5.7, 5.7]}, {"step": "H2* + O* → OH* + H*", "times": "4", "rev-vdW-DF2": [-0.41, 0.22, 7.2, 7.5, 7.7], "r²SCAN+rVV10": [-0.45, 0.17, 7.7, 7.9, 8.1], "optB88-vdW": [-0.36, 0.28, 6.5, 7.0, 7.3], "RPBE": [-0.41, 0.35, 5.8, 6.4, 6.8], "bonds_at_the_saddle": "H–H 0.90 Å, H–O 1.47 Å", "log10_prefactor": 9.5}, {"step": "OH* + H* → H2O*", "times": "4", "rev-vdW-DF2": [0.96, 1.34, -0.8, 1.7, 3.4], "r²SCAN+rVV10": [0.75, 1.18, 0.9, 3.1, 4.6], "optB88-vdW": [1.12, 1.5, -2.6, 0.2, 2.1], "RPBE": [0.93, 1.39, -1.4, 1.2, 3.0], "bonds_at_the_saddle": "O–H 1.27 Å", "log10_prefactor": 13.4}, {"step": "H2O* → H2O(g)", "times": "4", "rev-vdW-DF2": [0.6, 0.6, 9.6, 10.5, 11.1], "r²SCAN+rVV10": [0.69, 0.69, 8.6, 9.7, 10.4], "optB88-vdW": [0.6, 0.6, 9.6, 10.5, 11.1], "RPBE": [0.29, 0.29, 12.9, 13.1, 13.1], "log10_prefactor": 15.8}]}]}, "competing_reactions": {"fastest_steps_of_each_reactant_and_ligand": {"RuO4*": [{"step": "RuO4* → RuO3* + O*", "values": "as above"}, {"step": "RuO4* → RuO4(g)", "rev-vdW-DF2": [7.87, 7.87, -65.1, -50.6, -40.4], "r²SCAN+rVV10": [8.28, 8.28, -69.4, -54.2, -43.5], "optB88-vdW": [8.34, 8.34, -70.1, -54.7, -43.9], "RPBE": [6.24, 6.24, -47.7, -36.2, -28.2], "log10_prefactor": 18.7}], "AlCl3*": [{"step": "AlCl3* → AlCl2* + Cl*", "note": "Its lowest proposed path had no saddle. Any further barrier is the height of a pose on that path over the lowest one.", "rev-vdW-DF2": [0.51, 0.57, 7.9, 9.0, 9.8], "r²SCAN+rVV10": [0.65, 0.69, 6.6, 8.0, 8.9], "optB88-vdW": [0.47, 0.54, 8.1, 9.2, 10.0], "RPBE": [0.34, 0.51, 8.5, 9.5, 10.2], "log10_prefactor": 14.0}, {"step": "AlCl3* → AlCl3(g)", "rev-vdW-DF2": [2.54, 2.54, -9.3, -4.8, -1.6], "r²SCAN+rVV10": [2.66, 2.66, -10.5, -5.8, -2.5], "optB88-vdW": [2.57, 2.57, -9.6, -5.0, -1.9], "RPBE": [1.67, 1.67, 0.0, 2.9, 4.9], "log10_prefactor": 17.6}], "H2*": [{"step": "H2* → H2(g)", "rev-vdW-DF2": [0.05, 0.05, 11.7, 11.7, 11.6], "r²SCAN+rVV10": [0.04, 0.04, 11.8, 11.7, 11.6], "optB88-vdW": [0.06, 0.06, 11.6, 11.6, 11.5], "RPBE": [-0.01, 0.0, 12.3, 12.1, 12.0], "log10_prefactor": 12.1}, {"step": "H2* + O* → OH* + H*", "values": "as above"}, {"step": "H2* → 2 H*", "rev-vdW-DF2": [-0.34, 0.86, 1.5, 2.9, 3.9], "r²SCAN+rVV10": [-0.15, 0.84, 1.6, 3.0, 4.0], "optB88-vdW": [-0.44, 0.91, 0.9, 2.4, 3.4], "RPBE": [-0.33, 0.98, 0.2, 1.8, 3.0], "bonds_at_the_saddle": "H–H 1.11 Å", "log10_prefactor": 10.4}]}, "the_precursor_alone": {"about": "One dose and purge of the precursor on the clean face at 400 °C, in rev-vdW-DF2's simulation.", "gases_given_off_less_taken_up_per_nm2": {"RuO4(g)": -5.8, "RuO3(g)": 0.018}, "left_on_each_nm2": {"O*": 23, "AlO*": 0.58}, "one_of_its_routes": "RuO4(g) → Ru(s) + 4 O*", "steps": [{"step": "RuO4(g) → RuO4*", "values": "as above"}, {"step": "RuO4* → RuO3* + O*", "values": "as above"}, {"step": "RuO3* → RuO2* + O*", "values": "as above"}, {"step": "RuO2* → RuO* + O*", "values": "as above"}, {"step": "RuO* → Ru(s) + O*, as at a kink, with no saddle by assumption", "values": "as above"}]}, "by_thermodynamics": {"about": "Each reactant's most favourable overall reaction by itself or with the film, whatever its rate, among the calculated solids and this network's gases, by rev-vdW-DF2's free energy at 300 °C.", "RuO4": {"reaction": "8/3 RuAl(s) + RuO4(g) → 4/3 Al2O3(s) + 11/3 Ru(s)", "electronic energy, and free energy at 200, 300 and 400 °C with each gas at 1 bar, in eV": {"rev-vdW-DF2": [-14.75, -13.43, -13.17, -12.92], "r²SCAN+rVV10": [-15.98, -14.67, -14.41, -14.16], "optB88-vdW": [-15.32, -14.0, -13.75, -13.49], "RPBE": [-11.59, -10.28, -10.02, -9.76]}, "agreement": "The functionals agree on the sign at 300 °C, where they differ by up to 4.39 eV, or 34% of its mean size."}, "AlCl3": {"reaction": "AlCl3(g) → 1/2 [AlCl3]2(g)", "electronic energy, and free energy at 200, 300 and 400 °C with each gas at 1 bar, in eV": {"rev-vdW-DF2": [-0.63, -0.22, -0.14, -0.06], "r²SCAN+rVV10": [-0.72, -0.3, -0.23, -0.15], "optB88-vdW": [-0.65, -0.24, -0.16, -0.08], "RPBE": [-0.46, -0.05, 0.03, 0.11]}, "agreement": "The functionals disagree on the sign at 300 °C, where they differ by up to 0.26 eV, or 186% of its mean size."}, "H2": "none"}, "decomposition_in_the_gas": {"method": "Single points in Gaussian bases in our DFT code, on PBE0-D3(BJ) structures, for the single steps that a search with the learned potential OrbMol-v2 found likeliest. Saddles have transition-state theory's rates, and bonds that break without one a ceiling, from rejoining at every collision. The rates are for 10 Pa of the vapour in 100 Pa of N2, and are forward ones alone, so less is lost where the products rejoin. Surfaces, chains and routes of several steps aren't counted, and can be far faster. Against 5 measured rates of silanes' and aluminium alkyls' eliminations at high pressure, the rates were off by a mean factor of 18.1 in ωB97M-V, 19.8 in PBE0-D3(BJ) and 86.0 in r²SCAN-D4. As free-energy barriers, in ωB97M-V, 8 differences between them of over 0.2 eV (0.68 on average) were 29% off, and 100% had the right sign. So ωB97M-V missed our pass mark (tenfold, with differences under 50% off and 85% right in sign). No transition metal's rate was checked, nor the slowing at low pressure. These rates aren't in the simulation.", "RuO4": {"fastest_at_400_°C": "RuO4 → RuO3 + O", "doubts": ["Some of these results are doubtful; see the notes after them."], "log10 of a ceiling on the calculated channels' forward rate per second at 200, 300 and 400 °C": {"ωB97M-V": [-20.2, -14.3, -10.3], "PBE0-D3(BJ)": [-25.2, -18.4, -13.7], "r²SCAN-D4": [-33.4, -25.1, -19.3], "ωB97M(2)": [-27.5, -20.3, -15.3], "CCSD(T)": [-25.0, -18.2, -13.6]}, "notes_on_the_results": {"doubts": ["The total lacks RuO4 → RuO2 + O2, which has no rate but may be faster."]}}, "AlCl3": {"fastest_at_400_°C": "AlCl3 → AlCl2 + Cl", "log10 of a ceiling on the calculated channels' forward rate per second at 200, 300 and 400 °C": {"ωB97M-V": [-40.4, -30.4, -24.0], "PBE0-D3(BJ)": [-38.6, -28.8, -22.6], "r²SCAN-D4": [-38.8, -29.1, -22.9], "ωB97M(2)": [-39.3, -29.6, -23.4], "CCSD(T)": [-39.3, -29.6, -23.4]}, "notes_on_the_results": {"doubts": ["The splitting of Al2Cl6 isn't counted as decomposition. In ωB97M-V, 0.134% of the formula units in 10 Pa are single AlCl3 at 100 °C, and 99.8% at 400 °C. The total lacks their reactions with each other, and the oligomers' own channels."]}}, "H2": {"fastest_at_400_°C": "H2 → 2 H", "log10 of a ceiling on the calculated channels' forward rate per second at 200, 300 and 400 °C": {"ωB97M-V": [-39.8, -31.6, -25.8], "PBE0-D3(BJ)": [-38.0, -30.1, -24.5], "r²SCAN-D4": [-39.4, -31.3, -25.6], "ωB97M(2)": [-39.8, -31.6, -25.8], "CCSD(T)": [-40.2, -31.9, -26.1]}}}}, "simulated_growth": {"about": "Simulated every 25 °C. Growth is the metal's atoms a nm² in the last cycle, and counts from 0.15. It's unlimited, as in chemical vapour deposition, if it's over 30 or if a dose of the precursor by itself still deposits over a quarter as much after 200 to 1,900 s of it, on the shared steps, which lack any traps or routes that this cycle's add. That deposit may then still be changing, by tenfold or more. What one reactant deposits otherwise is named at about that share, and etching is a net loss of the metal. Such rates assume an endless supply of gas. Self-limited growth needn't be saturated, since the cycle may clear the residues that stop a reactant by itself. A window is where growth is self-limited, the metal's share of the deposit is within 9 at.% of the film's, the precursor doesn't go on depositing with its residues, and no foreign solid is named. One is named only if it's favoured at the end of every dose (in unlimited growth, of the precursor's), among the elements and the incomplete set of compounds, nearly all binary, that were calculated. The face also has to hold over one atom a nm² of each of its foreign elements, even if only in whole ligands, so a solid may be favoured within a window too. Of several, the one that gains most for each of its atoms is named, though another may be more stable. All four functionals put every checked deposition from a halide, a carbonyl or RuO4 too far uphill, by about half of its enthalpy's mean size, so a lack of growth, or etching, may be false even where they agree.", "doubt": "RuO3 leaves as fast as its vapour pressure in the model allows at 425 to 475 °C in rev-vdW-DF2; 650 °C in r²SCAN+rVV10. That rate is an upper bound, and the pressure can be several powers of ten off, so any etching, onset or end of growth there is unsure. Near or below the simulated amounts of O*, DFT's layers rebuild the face or react, so their saturation is unsure, and a real face may go on reacting.", "rev-vdW-DF2": {"outcomes": {"50 to 500 °C": "no growth of RuAl, with solid Al2O3 favoured", "525 °C": "no growth of RuAl", "550 to 650 °C": "self-limited growth, off the film's composition"}, "°C": [100, 150, 200, 250, 300, 350, 400], "Ru in a cycle": [0, 0, 0, 0, 0, 0, 0.0099], "Al in a cycle": [0, 0, 0, 0, 0.007, 0.017, 0.0093], "Ru from the precursor alone": [0, 0, 0, 0, 0, 0.013, 0], "still_changing_in_the_last_cycle": "475 °C", "at_400_°C_where_the_cycles_give_no_growth": {"left_on_each_nm2": {"O*": 23, "Cl*": 5.7, "AlO*": 0.13}, "most_limiting_step": "OH* + H* → H2O*, in the dose and purge of H2. Its barrier on the bare face is 1.34 eV. Made ten times faster both ways, it raises the growth a few cycles later from 0.0099 to 0.054, the most of 10 tried that pile up no residue. Over the last 20 of 200 more cycles the mean growth is 0.054 with that haste, and 0.0099 without."}}, "r²SCAN+rVV10": {"outcomes": {"50 to 475 °C": "no growth of RuAl, with solid Al2O3 favoured", "500 to 575 °C": "self-limited growth, with solid Al2O3 favoured", "600 to 650 °C": "self-limited growth, off the film's composition, with solid Al2O3 favoured"}, "°C": [100, 150, 200, 250, 300, 350, 400], "Ru in a cycle": [0, 0, 0, 0, 0, 0.0058, 0.025], "Al in a cycle": [0, 0, 0, 0, 0, 0.012, 0.044], "Ru from the precursor alone": [0.013, 0, 0.019, 0, 0, 0, 0], "still_changing_in_the_last_cycle": "400 °C", "where_the_layer_swings_from_cycle_to_cycle_so_that_the_last_ones'_mean_is_given": "550 °C", "at_400_°C_where_the_cycles_give_no_growth": {"left_on_each_nm2": {"O*": 23, "Cl*": 3.9, "AlO*": 0.63}, "most_limiting_step": "OH* + H* → H2O*, in the dose and purge of H2. Its barrier on the bare face is 1.18 eV. Made ten times faster both ways, it raises the growth a few cycles later from 0.025 to 0.071, the most of 10 tried that pile up no residue. Over the last 20 of 200 more cycles the mean growth is 0.064 with that haste, and 0.023 without."}}, "optB88-vdW": {"outcomes": {"50 to 450 °C": "no growth of RuAl, with solid Al2O3 favoured", "475 to 650 °C": "no growth of RuAl"}, "°C": [100, 150, 200, 250, 300, 350, 400], "Ru in a cycle": [0.011, 0, 0, 0, 0, 0, 0], "Al in a cycle": [0, 0, 0, 0, 0, 0, 0], "Ru from the precursor alone": [0, 0.013, 0, 0, 0, 0.016, 0], "where_the_film_loses_almost_only_Al,_which_can't_last": "425 °C", "at_400_°C_where_the_cycles_give_no_growth": {"left_on_each_nm2": {"O*": 23, "Cl*": 5.5, "AlO*": 0.71}, "most_limiting_step": "OH* + H* → H2O*, in the dose and purge of H2. Its barrier on the bare face is 1.50 eV. Made ten times faster both ways, it raises the growth a few cycles later from 3e-05 to 0.00027, the most of 15 tried that pile up no residue. Over the last 20 of 200 more cycles the mean growth is 0.004 with that haste, and 4.5e-05 without."}}, "RPBE": {"outcomes": {"50 to 450 °C": "no growth of RuAl, with solid Al2O3 favoured", "475 °C": "self-limited growth, off the film's composition, with solid Al2O3 favoured", "500 to 650 °C": "self-limited growth, off the film's composition"}, "°C": [100, 150, 200, 250, 300, 350, 400], "Ru in a cycle": [0, 0, 0, 0, 0, 0, 0], "Al in a cycle": [0, 0, 0, 0, 0, 0, 0], "Ru from the precursor alone": [0, 0, 0, 0, 0, 0, 0], "still_changing_in_the_last_cycle": "300 and 450 °C", "at_400_°C_where_the_cycles_give_no_growth": {"left_on_each_nm2": {"O*": 23, "Cl*": 2.2, "AlO*": 1.9}, "most_limiting_step": "OH* + H* → H2O*, in the dose and purge of H2. Its barrier on the bare face is 1.39 eV. Made ten times faster both ways, it raises the growth a few cycles later from 1.3e-07 to 2.3e-05, the most of 4 tried that pile up no residue. Over the last 20 of 200 more cycles the mean growth is 2e-05 with that haste, and 1.1e-09 without."}}, "rev-vdW-DF2, if every adsorbate crowds every other": {"50 to 650 °C": "no growth of RuAl, with solid Al2O3 favoured"}, "rev-vdW-DF2, if a metal atom can join or leave the film with one halogen, as at a kink": {"50 to 500 °C": "no growth of RuAl, with solid Al2O3 favoured", "525 °C": "no growth of RuAl", "550 to 650 °C": "self-limited growth, off the film's composition"}}, "one_simulated_cycle": {"about": "Cycle 66 of rev-vdW-DF2's simulation at 550 °C, on each nm². Only the largest amounts are given.", "doses": [{"dose": "RuO4", "gases_given_off_less_taken_up": {"RuO4(g)": -0.56, "RuO3(g)": 0.18}, "left_after_its_purge": {"O*": 23, "Cl*": 1.0}, "change_in_solids": {"Ru(s)": 0.38}}, {"dose": "AlCl3", "gases_given_off_less_taken_up": {"AlCl(g)": 3.2, "AlCl3(g)": -3.2}, "left_after_its_purge": {"O*": 23, "Cl*": 7.5}, "change_in_solids": {}}, {"dose": "H2", "gases_given_off_less_taken_up": {"HCl(g)": 6.5, "H2(g)": -4.9, "H2O(g)": 1.7}, "left_after_its_purge": {"O*": 21, "Cl*": 1.0}, "change_in_solids": {}}]}, "simulated_window_up_to_400_°C": {"rev-vdW-DF2": "none", "r²SCAN+rVV10": "none", "optB88-vdW": "none", "RPBE": "none", "agreement": "No functional has one.", "rev-vdW-DF2, if every adsorbate crowds every other": "none", "rev-vdW-DF2, if a metal atom can join or leave the film with one halogen, as at a kink": "none"}}